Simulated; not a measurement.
{"formula": "MgAg8Au2", "space_group": "C2/m", "property": "Mössbauer parameters", "of": {"nucleus": "197Au"}, "method": {"name": "r²SCAN", "program": "dft", "known_error": "Those of linear gold(I) were 11 to 38% too small, and those of square-planar gold(III) up to 1.9 mm/s off, most of all where the measured one is near zero."}, "notes": ["Spin–orbit coupling is left out, which can move the gradients at and beside Au. In our tests it moved some heavy elements' by next to nothing, and Bi's in Bi₂Se₃ by over half."], "caution": "Some of these results are doubtful; see the notes after them.", "values": {"sites": {"Au": {"isomer_shift_mm_per_s": null, "quadrupole_splitting_mm_per_s": -0.18}}}, "structure": {"cell": {"a": 14.806, "b": 4.108, "c": 6.515, "beta": 105.36}, "sites": [["Mg", "2a", 0, 0, 0], ["Ag", "4i", 0.0903, 0, 0.4547], ["Ag", "4i", 0.1819, 0, 0.9109], ["Ag", "4i", 0.3647, 0, 0.817], ["Ag", "4i", 0.4536, 0, 0.2711], ["Au", "4i", 0.2725, 0, 0.3619]], "relaxed_in": "r²SCAN", "starting_structure": "a calculated one from the Alexandria database"}, "ground_state": {"method": "r²SCAN", "program": "dft", "energy_above_hull_meV_per_atom": 52, "magnetic_order": "none"}, "notes_on_the_results": {"notes": ["The parameters are for atoms at rest. Velocities are for the γ ray of 77.3 keV. The splitting has the sign of eQVzz, for the ground level's tabulated quadrupole moment Q of +547 mb (Stone, IAEA, INDC(NDS)-0833, 2021).", "At Au the isomer shift comes out as +1.20 mm/s.", "At Au, a coarser mesh of k-points changes the quadrupole splitting by 0.05 mm/s.", "So its gradient, in 10²¹ V/m², isn't given as a value: Vzz = −1.72 at 35° to its shortest bond (to Ag) and η = 0.19.", "By Löwdin's projections in the DFT code, Au's d orbitals hold 9.81 electrons, and dxy + dx²−y² − (dxz + dyz)/2 − dz² is 0.00, with z along the axis of Vzz. These counts move charge from anions to cations, so they compare only between sites with like neighbours, and to about 0.03 electron. A positive imbalance makes Vzz more positive, but uneven p orbitals, which aren't counted, often outweigh it.", "The isomer shift is against a source in Pt, from the density at the nucleus by a straight line that is fitted to the measured shifts of 12 sites. It misses those by nearly a fifth of their range, so the shift isn't given as a value."]}, "run_times": {"this_property": ["r²SCAN single point with electric field gradients (11 atoms, 1,080 k-points): 64 s on 16 vCPUs (Intel Xeon).", "r²SCAN single point with electric field gradients on a coarser k-mesh as a check (11 atoms, 450 k-points): 70 s on 4 vCPUs (Intel Xeon).", "r²SCAN single point (11 atoms, 450 k-points): 20 s on 16 vCPUs (AMD EPYC).", "Together these used 27 vCPU-minutes."]}}